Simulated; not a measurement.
{"formula": "YCd2", "space_group": "P6/mmm", "property": "orbital make-up of the electronic states", "method": {"name": "r²SCAN, with Löwdin's projections of the states", "program": "our DFT code", "known_error": "In our tests on 61 crystals, our DFT code and VASP agreed within 0.05 eV on a centre and 1 point on a share nine times in ten, but another choice of orbitals often changes a share by 10 to 60% of itself, and typically moves a centre by 0.1 eV, or by 0.3 for an early metal's d and 0.7 for a metal's p."}, "notes": ["Our DFT code projects the states on free atoms' orbitals, made orthogonal by Löwdin's method, and our own script averages over energy, so counts and shares are approximate.", "A shell's centre is the mean energy of the middle 80% of its filled states, over all its element's atoms, and its marks are the means around their 10% and 90% points. Its count includes its share of the bonds, so a formally empty shell has one too.", "In our tests against measurement (in arXiv:1505.05245 and arXiv:2007.11150), r²SCAN put the d states of Zn and Cd 1.6 to 3.2 eV too high.", "Energies are from the Fermi level, and states are counted down to −17 eV. A shell may have gaps between its marks, so its centre is a mean and needn't be a level. Weight in a distant band can pull a mark far out, and the centre too.", "Densities of states are of both spins, and are converged to about 5%, except beside narrow peaks and in dips. Those at the Fermi level are averaged over about 0.1 eV, so beside a steep edge they take in its tail.", "The rest of the states lies in shells that aren't named, such as most elements' outer s, or in no orbital, as between the atoms. Most metals' empty p shells aren't projected on, so their neighbours' counts and shares take in part of that weight.", "The d shell of Y is wide enough to take in part of the neighbours' states, so its weight in the filled states and at the Fermi level can be too high."], "caution": "The crystal's structure or ground state is in some doubt; see the notes after the results.", "structure": {"cell": {"a": 4.896, "c": 3.514}, "sites": [["Y", "1a", 0, 0, 0], ["Cd", "2d", "1/3", "2/3", 0.5]], "relaxed_in": "r²SCAN", "starting_structure": "a measured one from the Crystallography Open Database"}, "values": {"filled_shells": {"Y 4d": {"electrons_per_atom": 2.5, "centre_eV": -1.65, "lower_mark_eV": -5.1, "upper_mark_eV": -0.2}, "Cd 4d": {"electrons_per_atom": 9.9, "centre_eV": -9.02, "lower_mark_eV": -9.5, "upper_mark_eV": -8.5}}, "states_at_the_fermi_level_per_eV_per_atom": 0.61, "mean_states_per_eV_per_atom_in_ranges_from_the_fermi_level": {"−1.5 to 0 eV": 0.61, "−0.3 to 0 eV": 0.59, "0 to 0.3 eV": 0.64, "0 to 1.5 eV": 0.51}, "shares_at_the_fermi_level_percent": {"Y 4d": 69, "Cd 4d": 1, "the rest": 30}, "states_at_the_fermi_level_per_eV_per_atom_of_its_element": {"Y 4d": 1.26, "Cd 4d": 0.014}}, "ground_state": {"method": "r²SCAN", "program": "our DFT code", "energy_above_hull_meV_per_atom": 0, "magnetic_order": "ferromagnetic", "kind_of_order_is_decided_in_this_method": false}, "notes_on_the_results": {"notes": ["Within 1.5 eV of the Fermi level the density of states, per eV and atom and averaged over about 0.1 eV, is highest (0.74) at −1.05 eV. It stays above half of that from −1.48 to +1.18 eV. Within 1.5 eV of the Fermi level it is lowest (0.28) at +1.45 eV.", "The remaining notes are on the crystal's structure and ground state.", "The crystal's relaxation began in space group P-3m1 with 3 atoms in the primitive cell, and ended within 0.03 Å of the higher symmetry of space group P6/mmm.", "Learned potentials relaxed some other structures of this formula and put them higher, and DFT didn't calculate them, so one may still be lower.", "The magnetic order is undecided, since the lowest states are too close to rank with confidence. DFT often gives a metal weak moments that the real one lacks, so this one's may not be real."]}, "run_times": {"this_property": ["Our DFT code, r²SCAN single point with density of states, 2 runs (3 atoms, 4,864-point k-mesh for the density of states, spin-polarised): 40 s (810 k-points) and 60 s (2,535 k-points) on 4 vCPUs (AMD EPYC)."]}}